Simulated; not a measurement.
{"material": "amorphous SiO₂/largely crystalline HfO₂ with an oxide layer of 50% Ge and 50% Sr", "family": "dipole layers between amorphous silica and largely crystalline hafnia", "design": {"dopant": "Ge", "codopant": "Sr", "share": 50}, "added_cations_1e14_per_cm2": {"Ge": 3.63, "Sr": 3.63}, "method": "Learned potentials made this structure. NEP89 quenched the two films, and PET-MAD relaxed them, and then, with every mass set to 25 u, melted the middle of the stack at 5000 K, held it at 3200 K for 4.5 ps, cooled it to 1400 K in 9 ps and then to 100 K, and relaxed it. r²SCAN at 500 eV (PAW, Γ point, dipole correction) then relaxed it for up to 12 steps, towards 0.12 eV/Å. Atoms tagged 0 stayed where the potentials put them, and those tagged 2 moved as one body. The undoped stacks' and crystalline oxides' values were calculated beforehand in the DFT code, with the same PAW files. A threshold shift is the vacuum step of a blank, which is the same stack with a layer of HfO₂, less this stack's.", "check_against_measurements": "This method missed its check: for six elements, differences between mean shifts were 0.32 V off, where 0.25 was allowed and predicting no change gives 0.44. That supports a large change's direction, and not its size. The other quantities are unchecked. No measured shift was compared for Ge. Measured with Sr alone, in other stacks: the most negative of five caps of unknown dose (Kirsch et al., Applied Physics Letters, 2008), whose shifts were 0.25 to 0.6 V in size (Sivasubramani et al., VLSI Symposium 2007).", "limits": "There is no silicon channel, gate metal or fixed charge, and the layer was put at the interface by hand. The potentials have no explicit long-range electrostatics. PET-MAD's energies favour large dipoles more than r²SCAN's do, so it probably exaggerates differences between layers. The slab's free faces can set its gap. The melt's height is fixed by an assumed volume for each oxide, which the added thickness mostly repeats.", "note": "This is one small glass. Its step scatters from glass to glass by 0.6 to 1.2 V, depending on the layer, so only the mean of many is a prediction. A state's shares are as the DFT code divides it among the atoms, and another division would give other shares.", "zero_of_the_shifts": "The blank only adds HfO₂ to HfO₂, which should shift nothing, yet its vacuum step lies 0.26 ± 0.05 V from that of the stack with no layer, for an unknown cause. So the zero of these shifts is unsure by about that much, and those from the blank were mostly more negative than the measured ones.", "threshold_shift_of_all_cells_V": {"mean": -0.64, "standard_error": 0.074, "cells": 128, "mean_from_the_stack_with_no_layer": -0.375}, "r2SCAN": {"vacuum_step_hafnia_less_silica_eV": -1.114, "slab_gap_eV": 3.878, "highest_filled_state_shares": {"Si": 0.01, "O": 0.95, "Hf": 0.01, "Sr": 0.01, "Ge": 0.03}, "lowest_empty_state_shares": {"Si": 0.0, "O": 0.4, "Hf": 0.59, "Sr": 0.01, "Ge": 0.0}, "threshold_shift_V": -0.727, "largest_force_left_eV_per_angstrom": 0.078, "dopants": {"Ge": {"effective_coordination_number": 4.17, "oxygen_bond_angstrom": 1.771, "share_of_its_oxygens_on_Si": 0.56, "share_of_its_oxygens_on_Hf": 0.25}, "Sr": {"effective_coordination_number": 6.11, "oxygen_bond_angstrom": 2.599, "share_of_its_oxygens_on_Si": 0.4, "share_of_its_oxygens_on_Hf": 0.6}}, "Si_O_Si_bridges": 41, "oxygens_on_one_Si": 14, "O_O_bonds": 0}, "structure_from_the_learned_potentials": {"cell_angstrom": [10.5, 10.5, 29.0], "elements": "Si O O O O Si Si O O O Si O Si O O Si Si O Si Si O O O O O O O Si O O Si O O O O O O O Si O Si Si O O Si O Si O O O O Si O O O O Si O O O Si O O Si O O Si O O Si Si Si O O O O Hf O O Hf Hf O O O O O Hf O O O O O Hf O O O Hf O O O O O O Hf O O Hf Hf Hf O O O O O Hf O O Hf Hf Hf O O Hf O O Hf O O O O Hf Hf O O Hf O Hf O Hf Hf O Hf Hf O Sr O O Ge Ge Ge O O Sr O O Sr Ge Sr O O O O O O", "tags": "11111010010010001101010101001101001111001001101010010010000111100101101111211121121112111212112221221111212212122111111222222121212211222212222211111111111111111111", "positions_angstrom": [[8.14, 5.465, 14.337], [4.541, 9.702, 11.854], [1.885, 10.198, 12.112], [9.063, 5.569, 17.879], [8.379, 1.512, 13.63], [1.683, 9.349, 5.814], [9.149, 6.926, 9.47], [3.358, 4.165, 8.41], [4.925, 0.256, 5.572], [8.569, 8.358, 9.957], [9.61, 0.079, 5.999], [5.833, 0.377, 8.039], [4.922, 2.859, 10.632], [0.012, 7.313, 8.691], [5.95, 8.423, 5.242], [5.747, 9.278, 8.309], [7.921, 2.145, 9.898], [1.418, 5.192, 10.047], [7.364, 8.308, 6.087], [4.54, 0.891, 15.019], [2.105, 6.207, 7.658], [8.355, 4.437, 15.606], [8.967, 1.576, 5.821], [0.6, 3.532, 15.15], [4.511, 8.769, 7.363], [5.644, 8.754, 9.798], [7.072, 8.589, 7.67], [4.584, 9.181, 5.769], [8.226, 0.602, 10.334], [5.85, 10.481, 14.728], [1.116, 0.447, 8.119], [1.688, 6.039, 12.628], [8.209, 4.13, 6.511], [3.106, 8.949, 5.091], [8.634, 6.989, 14.805], [4.363, 4.884, 13.326], [6.355, 2.482, 10.002], [7.165, 9.231, 11.893], [8.014, 2.541, 6.743], [8.266, 6.064, 8.411], [8.467, 8.28, 15.846], [0.682, 6.831, 7.286], [0.907, 7.991, 6.208], [7.187, 1.67, 16.232], [5.691, 8.673, 11.407], [1.533, 2.036, 8.104], [8.442, 9.629, 10.966], [8.243, 2.182, 8.315], [4.71, 4.456, 10.826], [2.145, 10.183, 7.126], [6.48, 2.259, 6.335], [0.93, 9.508, 10.997], [10.131, 0.107, 7.556], [10.202, 5.732, 6.63], [4.779, 2.503, 14.901], [7.892, 6.78, 5.917], [8.597, 5.654, 6.861], [3.987, 2.076, 7.144], [8.492, 9.428, 5.679], [9.432, 5.938, 10.727], [1.883, 6.424, 11.063], [3.264, 6.598, 10.093], [8.814, 3.234, 10.792], [5.31, 1.259, 6.776], [0.48, 10.253, 5.12], [3.717, 2.126, 9.78], [3.064, 2.584, 8.342], [9.935, 9.718, 11.681], [1.134, 10.303, 9.614], [2.675, 5.5, 8.977], [3.297, 9.776, 12.878], [8.619, 4.735, 11.469], [9.303, 2.887, 17.861], [6.623, 5.666, 13.847], [1.969, 9.255, 22.095], [8.832, 8.082, 19.35], [7.029, 9.127, 18.642], [0.607, 2.46, 19.725], [8.968, 9.255, 22.094], [10.384, 9.073, 18.488], [2.203, 6.614, 17.116], [3.72, 8.929, 23.908], [0.194, 10.405, 20.204], [1.513, 4.693, 17.875], [0.249, 5.162, 20.293], [1.965, 1.282, 21.894], [10.286, 4.437, 16.725], [9.874, 8.412, 16.652], [3.671, 5.136, 20.238], [5.468, 4.004, 22.094], [7.15, 0.065, 20.291], [8.969, 4.007, 22.097], [1.872, 4.905, 14.308], [3.703, 10.432, 20.274], [3.718, 1.236, 23.848], [0.217, 6.488, 23.858], [3.72, 10.368, 22.377], [5.966, 4.594, 17.709], [7.219, 6.487, 23.853], [1.97, 4.007, 22.092], [5.941, 7.661, 19.336], [5.588, 10.451, 18.279], [8.418, 9.601, 14.901], [5.465, 1.208, 19.707], [0.221, 3.677, 23.907], [1.237, 7.616, 18.723], [5.468, 7.783, 23.484], [0.218, 10.37, 22.378], [5.423, 5.726, 19.201], [7.217, 3.677, 23.909], [2.494, 8.427, 16.297], [0.218, 8.931, 23.907], [8.966, 1.283, 21.897], [3.179, 5.664, 15.547], [1.929, 4.063, 19.7], [7.087, 2.377, 19.131], [3.331, 2.458, 19.452], [9.018, 1.537, 19.499], [9.016, 6.121, 19.725], [8.968, 7.783, 23.484], [8.97, 6.534, 21.9], [3.72, 6.487, 23.856], [5.468, 2.532, 23.483], [5.466, 1.282, 21.897], [0.218, 1.237, 23.85], [1.995, 0.961, 19.727], [7.217, 8.928, 23.908], [0.661, 6.043, 15.67], [5.466, 6.53, 21.9], [3.714, 0.533, 16.37], [8.969, 2.532, 23.483], [1.968, 7.784, 23.487], [1.025, 10.481, 15.135], [7.265, 5.287, 20.211], [0.219, 5.122, 22.384], [5.47, 9.254, 22.091], [3.719, 5.121, 22.382], [7.219, 1.236, 23.854], [7.406, 3.32, 17.214], [7.219, 5.119, 22.382], [1.967, 6.534, 21.903], [1.969, 2.532, 23.479], [7.22, 10.37, 22.38], [3.718, 3.678, 23.907], [4.907, 7.246, 14.963], [7.082, 5.105, 11.27], [4.94, 2.24, 12.139], [4.115, 3.118, 13.388], [7.525, 0.655, 14.806], [2.193, 10.157, 16.334], [3.12, 8.431, 13.684], [5.374, 7.213, 12.048], [0.686, 8.206, 14.233], [1.2, 7.924, 11.016], [2.386, 3.157, 13.346], [3.274, 7.924, 20.065], [5.607, 5.446, 12.139], [0.282, 1.657, 13.606], [7.155, 8.226, 16.779], [3.914, 6.597, 18.075], [3.497, 0.588, 13.807], [9.034, 4.868, 13.062], [8.838, 0.03, 18.278], [1.538, 10.453, 17.979]]}, "structure_after_r2SCAN": {"cell_angstrom": [10.5, 10.5, 29.0], "elements": "Si O O O O Si Si O O O Si O Si O O Si Si O Si Si O O O O O O O Si O O Si O O O O O O O Si O Si Si O O Si O Si O O O O Si O O O O Si O O O Si O O Si O O Si O O Si Si Si O O O O Hf O O Hf Hf O O O O O Hf O O O O O Hf O O O Hf O O O O O O Hf O O Hf Hf Hf O O O O O Hf O O Hf Hf Hf O O Hf O O Hf O O O O Hf Hf O O Hf O Hf O Hf Hf O Hf Hf O Sr O O Ge Ge Ge O O Sr O O Sr Ge Sr O O O O O O", "tags": "11111010010010001101010101001101001111001001101010010010000111100101101111211121121112111212112221221111212212122111111222222121212211222212222211111111111111111111", "positions_angstrom": [[8.09, 5.291, 14.266], [4.494, 9.62, 11.843], [1.851, 10.144, 12.056], [8.705, 4.93, 17.908], [8.31, 1.32, 13.527], [1.683, 9.349, 5.814], [9.154, 6.906, 9.473], [3.358, 4.165, 8.41], [4.925, 0.256, 5.572], [8.555, 8.318, 9.976], [9.61, 0.079, 5.999], [5.833, 0.377, 8.039], [4.91, 2.807, 10.634], [0.012, 7.313, 8.691], [5.95, 8.423, 5.242], [5.747, 9.278, 8.309], [7.901, 2.096, 9.886], [1.394, 5.147, 10.001], [7.364, 8.308, 6.087], [4.421, 0.792, 14.991], [2.105, 6.207, 7.658], [8.272, 4.265, 15.521], [8.967, 1.576, 5.821], [0.455, 3.23, 15.069], [4.511, 8.769, 7.363], [5.634, 8.726, 9.789], [7.072, 8.589, 7.67], [4.584, 9.181, 5.769], [8.219, 0.554, 10.3], [5.745, 10.417, 14.673], [1.116, 0.447, 8.119], [1.55, 5.939, 12.588], [8.209, 4.13, 6.511], [3.106, 8.949, 5.091], [8.543, 6.843, 14.658], [4.294, 4.841, 13.227], [6.336, 2.395, 10.018], [7.128, 9.2, 11.887], [8.014, 2.541, 6.743], [8.266, 6.064, 8.411], [8.34, 8.102, 15.729], [0.682, 6.831, 7.286], [0.907, 7.991, 6.208], [7.125, 1.584, 16.145], [5.666, 8.618, 11.401], [1.533, 2.036, 8.104], [8.407, 9.599, 10.97], [8.243, 2.182, 8.315], [4.752, 4.411, 10.759], [2.145, 10.183, 7.126], [6.48, 2.259, 6.335], [0.887, 9.457, 10.965], [10.131, 0.107, 7.556], [10.202, 5.732, 6.63], [4.614, 2.416, 14.913], [7.892, 6.78, 5.917], [8.597, 5.654, 6.861], [3.987, 2.076, 7.144], [8.492, 9.428, 5.679], [9.472, 5.9, 10.71], [1.808, 6.368, 11.048], [3.223, 6.573, 10.132], [8.795, 3.191, 10.755], [5.31, 1.259, 6.776], [0.48, 10.253, 5.12], [3.699, 2.1, 9.774], [3.064, 2.584, 8.342], [9.906, 9.693, 11.672], [1.111, 10.268, 9.596], [2.675, 5.5, 8.977], [3.231, 9.683, 12.841], [8.615, 4.696, 11.408], [9.283, 2.454, 17.73], [6.572, 5.442, 13.76], [1.81, 8.873, 22.021], [8.699, 7.681, 19.207], [6.884, 8.778, 18.547], [0.474, 2.105, 19.68], [8.809, 8.873, 22.02], [10.239, 8.748, 18.399], [2.06, 6.307, 17.041], [3.56, 8.547, 23.834], [0.065, 10.035, 20.115], [1.36, 4.382, 17.805], [0.073, 4.803, 20.216], [1.806, 0.9, 21.82], [10.163, 4.086, 16.642], [9.755, 8.17, 16.533], [3.499, 4.781, 20.18], [5.309, 3.621, 22.02], [6.94, -0.363, 20.218], [8.81, 3.625, 22.023], [1.615, 4.696, 14.21], [3.573, 10.074, 20.189], [3.559, 0.854, 23.774], [0.058, 6.106, 23.785], [3.561, 9.986, 22.303], [5.762, 4.252, 17.715], [7.06, 6.105, 23.779], [1.811, 3.625, 22.018], [5.783, 7.328, 19.249], [5.482, 10.141, 18.148], [8.28, 9.458, 14.854], [5.378, 0.839, 19.621], [0.062, 3.295, 23.833], [1.063, 7.258, 18.624], [5.309, 7.401, 23.41], [0.058, 9.988, 22.304], [5.242, 5.398, 19.186], [7.058, 3.295, 23.835], [2.421, 8.132, 16.23], [0.059, 8.549, 23.833], [8.807, 0.901, 21.823], [2.968, 5.387, 15.412], [1.772, 3.716, 19.62], [7.033, 2.042, 19.089], [3.156, 2.125, 19.367], [8.958, 1.215, 19.363], [8.838, 5.748, 19.676], [8.809, 7.401, 23.411], [8.811, 6.152, 21.826], [3.561, 6.105, 23.782], [5.309, 2.149, 23.409], [5.307, 0.9, 21.824], [0.059, 0.855, 23.776], [1.876, 0.61, 19.659], [7.058, 8.546, 23.834], [0.448, 5.763, 15.653], [5.307, 6.148, 21.826], [3.589, 0.328, 16.314], [8.81, 2.15, 23.409], [1.808, 7.402, 23.414], [0.956, 10.213, 15.062], [7.084, 4.942, 20.172], [0.06, 4.74, 22.311], [5.31, 8.871, 22.018], [3.56, 4.739, 22.309], [7.06, 0.854, 23.781], [7.342, 3.161, 17.261], [7.06, 4.737, 22.308], [1.808, 6.152, 21.829], [1.81, 2.15, 23.406], [7.061, 9.988, 22.307], [3.559, 3.296, 23.834], [4.713, 6.991, 14.832], [7.11, 5.157, 11.183], [4.9, 2.221, 12.151], [4.041, 3.089, 13.388], [7.432, 0.544, 14.744], [2.117, 9.87, 16.264], [3.016, 8.32, 13.608], [5.381, 7.15, 12.036], [0.562, 7.997, 14.15], [1.128, 7.868, 11.011], [2.308, 3.048, 13.258], [3.072, 7.573, 20.005], [5.615, 5.371, 12.082], [0.217, 1.39, 13.519], [7.038, 7.939, 16.662], [3.734, 6.25, 18.031], [3.397, 0.494, 13.768], [9.035, 4.752, 13.004], [8.682, -0.334, 18.207], [1.42, 10.111, 17.9]]}, "run_times": ["melt and quench of 2 cells with the learned potential PET-MAD, 64 runs (164 atoms): 3,518 to 6,139 s each on 4 vCPUs (AMD EPYC).", "r²SCAN relaxation, 128 runs (164 atoms): 112 to 991 s each on 16 vCPUs (AMD EPYC, Intel Xeon).", "HSE06 single point, 4 runs (164 atoms): 433 to 729 s each on 16 vCPUs (AMD EPYC, Intel Xeon)."]}